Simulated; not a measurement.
{"material": "Cu(001) on CaWO₄(001) (scheelite structure)", "family": "metal films on oxides and halides", "design": {"metal": "Cu(001)", "substrate": "CaWO4(001)"}, "interface": "Cu(001) on CaWO₄(001) (scheelite structure)", "metal_structure": "fcc", "model": "A clean film on a clean face, at 0 K. It is strained to a common cell with at least six of its atoms to a layer, and never to a smaller one or a multiple of that, even where the two lattices match, so it usually meets the face at many different sites. The work of adhesion is the work to part them, or twice the metal's surface energy if that is less. The contact angle follows from it by the Young–Dupré equation.", "method": "r²SCAN+rVV10 with PAW at 450 eV, in the DFT code. The learned potential PET-MAD searched for the face's reconstruction and the film's placing, and DFT relaxed the lowest that it found, with the ceramic's lower half held and the film's outer layers rigid. There is no dipole correction. Each material's crystal and surface energy, and an insulator's band edges, were calculated once beforehand, and aren't among this design's timed runs.", "check_against_measurements": {"summary": "The work of adhesion was compared with published wetting, mostly read at second hand (Harding 1970, Ogino 1973, Li 1992, Gladkikh 2015, and others). Nearly all is of liquid drops, whose works were divided by 0.78, the median ratio of the liquids' measured tensions to the calculated surface energies. On 46 pairs, changes were 0.73 J/m² off, against 0.84 for predicting none, but changes of substrate alone were no better than predicting none, and Fe, Co and Ni on silica came out about 1 J/m² too low. So the least change is supported only for a change of metal. A single contact angle, fitted to all pairs, does better, at 0.60. Pairs that reacted in the laboratory were left out, though some are allowed here, such as Ti on MgO. The angle was not scored, and the height and the barrier are unchecked. Three pairs that were found later, on Y₂O₃ and BaTiO₃, were missed by 0.4 to 0.6 J/m², and leave those figures nearly as they are. Only 16 of the listed crystals were compared, so the rest are unchecked, as are films of Sb, Bi and compounds.", "properties": {"work of adhesion": {"bar": "missed, with an error in a change of 0.73 J/m² where at most 0.45 was allowed, and 73% of signs right where 80% were needed", "least_change_taken_as_resolved": "0.8 J/m²"}}, "failed": {"a work of adhesion's change between two substrates": "an error in a change of 0.68 J/m², against a bar of 0.45 and 0.60 for predicting no change"}}, "warnings": ["A barrier below about 1 eV may be no barrier at all, since r²SCAN's Fermi level stops near its own conduction edge, which lies up to 0.8 eV below HSE06's.", "There is no Hubbard U, and no spin unless the metal is a magnet, so electrons that pass to the oxide's cations are poorly described."], "work_of_adhesion_J_per_m2": 0.6, "work_to_part_J_per_m2": 0.6, "work_to_part_before_sides_relax_J_per_m2": 0.7, "work_to_part_by_PET_MAD_J_per_m2": 0.39, "given_back_as_sides_relax_J_per_m2": {"film": 0.03, "ceramic": 0.07}, "contact_angle_degrees": 135, "metal_surface_energy_J_per_m2": 2.02, "ceramic_surface_energy_mean_of_both_faces_J_per_m2": 0.75, "first_layer_above_highest_ceramic_atom_angstrom": 2.1, "first_layer_to_nearest_ceramic_atom": {"Cu–O": {"least_angstrom": 2.12, "mean_angstrom": 2.62, "film_atoms": 9, "film_atoms_near_the_least": 4, "near_means_within_angstrom": 0.35}, "Cu–Ca": {"least_angstrom": 3.13, "mean_angstrom": 3.66, "film_atoms": 9, "film_atoms_near_the_least": 3, "near_means_within_angstrom": 0.35}, "Cu–W": {"least_angstrom": 3.32, "mean_angstrom": 3.84, "film_atoms": 9, "film_atoms_near_the_least": 4, "near_means_within_angstrom": 0.35}}, "in_the_top_angstrom_of_a_cell_of_the_bare_face": "2 O", "area_angstrom2": 54.4, "film_principal_strains": [-0.0234, -0.0234], "angle_as_laid_between_film_shortest_in_plane_bond_and_face_shortest_repeat_degrees": 45.0, "k_mesh": [4, 4, 1], "electron_barrier_with_HSE06_edges_eV": 0.99, "ceramic_HSE06_gap_on_its_mesh_eV": 5.69, "barrier_range_over_the_middle_atoms_eV": 0.34, "barrier_definition": "The bulk's HSE06 conduction edge, lined up on the electrostatic potential at the slab's middle atoms, less the slab's r²SCAN+rVV10 Fermi level. The range is the span of those atoms' line-ups. That span is between single sites of a thin, relaxed slab, and isn't the mean's error. In 173 test designs the innermost atoms alone moved the mean by at most about 0.25 eV.", "bulk_HSE06_and_r2SCAN_edges_seconds_on_16_CPUs": 57, "crystals": ["CaWO₄ is indexed in I41/a, with a = 5.217 Å, c = 11.261 Å, as DFT relaxed it. It started from the Crystallography Open Database's entry 9009627, which PET-MAD relaxed first."], "structure_relaxed_by_PET_MAD": {"cell_angstrom": [[5.217, 5.217, 0.0], [-5.217, 5.217, 0.0], [0.0, 0.0, 29.076]], "elements": ["O", "O", "O", "O", "Ca", "Ca", "W", "W", "O", "O", "O", "O", "O", "O", "O", "O", "Ca", "Ca", "W", "W", "O", "O", "O", "O", "O", "O", "O", "O", "Ca", "Ca", "W", "W", "O", "O", "O", "O", "O", "O", "O", "O", "Ca", "Ca", "W", "W", "O", "O", "O", "O", "Cu", "Cu", "Cu", "Cu", "Cu", "Cu", "Cu", "Cu", "Cu", "Cu", "Cu", "Cu", "Cu", "Cu", "Cu", "Cu", "Cu", "Cu", "Cu", "Cu", "Cu", "Cu", "Cu", "Cu", "Cu", "Cu", "Cu", "Cu", "Cu", "Cu", "Cu", "Cu", "Cu", "Cu", "Cu", "Cu"], "positions_angstrom": [[-1.148, 6.101, 5.5], [4.069, 6.101, 5.5], [1.153, 4.341, 5.501], [-4.063, 4.341, 5.501], [2.61, 2.612, 6.505], [-2.606, 2.612, 6.505], [0.002, 0.004, 6.503], [0.002, 5.221, 6.503], [-0.913, 9.147, 7.402], [-0.913, 3.931, 7.402], [0.915, 1.295, 7.402], [0.915, 6.512, 7.402], [-1.743, 6.466, 8.287], [3.473, 6.466, 8.287], [1.745, 3.975, 8.285], [-3.472, 3.975, 8.285], [0.001, 2.611, 9.237], [0.001, 7.827, 9.237], [-2.607, 5.219, 9.245], [2.61, 5.219, 9.245], [3.867, 4.403, 10.221], [-1.349, 4.403, 10.221], [-3.867, 6.03, 10.221], [1.349, 6.03, 10.221], [1.342, 3.422, 11.163], [1.348, 8.642, 11.178], [-1.339, 7.01, 11.163], [-1.346, 1.791, 11.185], [0.002, 0.002, 12.071], [0.001, 5.215, 12.055], [2.612, 2.61, 12.107], [-2.608, 2.611, 12.13], [-3.454, 6.598, 13.105], [1.758, 6.594, 13.126], [3.459, 3.84, 13.107], [-1.741, 3.83, 13.128], [0.823, 3.983, 14.006], [0.89, 9.133, 14.01], [-0.848, 6.478, 14.006], [-0.834, 1.274, 14.053], [-2.645, 5.277, 14.921], [2.656, 5.138, 14.923], [-0.07, 2.684, 14.872], [0.092, 7.754, 14.854], [1.182, 1.982, 15.925], [1.304, 6.914, 15.856], [-1.085, 8.549, 15.924], [-1.322, 3.462, 15.88], [-0.587, 11.539, 18.136], [1.271, 9.883, 18.14], [-1.902, 13.725, 17.932], [-2.454, 9.952, 18.175], [-0.641, 8.278, 18.017], [-3.749, 12.035, 17.932], [1.368, 13.118, 17.971], [3.174, 11.415, 18.142], [0.015, 15.245, 18.081], [-0.344, 13.372, 19.866], [1.298, 11.565, 19.923], [3.143, 9.878, 19.962], [-2.21, 11.754, 19.904], [-0.528, 9.883, 19.93], [1.311, 8.25, 19.913], [-3.89, 9.924, 20.037], [-2.23, 8.103, 19.901], [-0.346, 6.503, 19.876], [-0.422, 11.653, 21.796], [1.317, 9.914, 21.796], [-2.161, 13.391, 21.796], [-2.161, 9.914, 21.796], [-0.422, 8.175, 21.796], [-3.9, 11.653, 21.796], [1.317, 13.391, 21.796], [3.056, 11.653, 21.796], [-0.422, 15.13, 21.796], [-0.422, 13.392, 23.576], [1.317, 11.653, 23.576], [3.056, 9.914, 23.576], [-2.161, 11.653, 23.576], [-0.422, 9.914, 23.576], [1.317, 8.175, 23.576], [-3.9, 9.914, 23.576], [-2.161, 8.175, 23.576], [-0.422, 6.436, 23.576]]}, "structure_relaxed_by_DFT": {"cell_angstrom": [[5.217, 5.217, 0.0], [-5.217, 5.217, 0.0], [0.0, 0.0, 29.076]], "elements": ["O", "O", "O", "O", "Ca", "Ca", "W", "W", "O", "O", "O", "O", "O", "O", "O", "O", "Ca", "Ca", "W", "W", "O", "O", "O", "O", "O", "O", "O", "O", "Ca", "Ca", "W", "W", "O", "O", "O", "O", "O", "O", "O", "O", "Ca", "Ca", "W", "W", "O", "O", "O", "O", "Cu", "Cu", "Cu", "Cu", "Cu", "Cu", "Cu", "Cu", "Cu", "Cu", "Cu", "Cu", "Cu", "Cu", "Cu", "Cu", "Cu", "Cu", "Cu", "Cu", "Cu", "Cu", "Cu", "Cu", "Cu", "Cu", "Cu", "Cu", "Cu", "Cu", "Cu", "Cu", "Cu", "Cu", "Cu", "Cu"], "positions_angstrom": [[-1.148, 6.101, 5.5], [4.069, 6.101, 5.5], [1.153, 4.341, 5.501], [-4.063, 4.341, 5.501], [2.61, 2.612, 6.505], [-2.606, 2.612, 6.505], [0.002, 0.004, 6.503], [0.002, 5.221, 6.503], [-0.913, 9.147, 7.402], [-0.913, 3.931, 7.402], [0.915, 1.295, 7.402], [0.915, 6.512, 7.402], [-1.743, 6.466, 8.287], [3.473, 6.466, 8.287], [1.745, 3.975, 8.285], [-3.472, 3.975, 8.285], [0.001, 2.611, 9.237], [0.001, 7.827, 9.237], [-2.607, 5.219, 9.245], [2.61, 5.219, 9.245], [3.867, 4.403, 10.221], [-1.349, 4.403, 10.221], [-3.867, 6.03, 10.221], [1.349, 6.03, 10.221], [1.377, 3.424, 11.094], [1.388, 8.659, 11.101], [-1.377, 6.997, 11.082], [-1.394, 1.775, 11.112], [-0.001, -0.0, 12.075], [0.001, 5.204, 12.039], [2.61, 2.598, 12.085], [-2.616, 2.609, 12.107], [-3.5, 6.597, 13.055], [1.688, 6.602, 13.065], [3.498, 3.828, 13.047], [-1.678, 3.805, 13.07], [0.888, 3.954, 13.87], [0.969, 9.096, 13.863], [-0.915, 6.479, 13.834], [-0.928, 1.296, 13.912], [-2.679, 5.311, 14.916], [2.678, 5.101, 14.904], [-0.119, 2.711, 14.723], [0.118, 7.704, 14.681], [1.051, 1.968, 15.832], [1.242, 6.817, 15.737], [-1.018, 8.51, 15.775], [-1.294, 3.542, 15.772], [-0.43, 11.587, 17.964], [1.341, 9.904, 17.988], [-2.091, 13.44, 17.867], [-2.239, 9.98, 18.002], [-0.525, 8.27, 17.893], [-3.906, 11.746, 17.832], [1.375, 13.348, 17.887], [3.095, 11.586, 18.001], [-0.338, 15.16, 17.937], [-0.379, 13.39, 19.708], [1.325, 11.645, 19.751], [3.097, 9.893, 19.752], [-2.169, 11.718, 19.717], [-0.439, 9.918, 19.76], [1.314, 8.192, 19.711], [-3.908, 9.948, 19.735], [-2.182, 8.183, 19.748], [-0.397, 6.483, 19.713], [-0.416, 11.668, 21.583], [1.323, 9.929, 21.583], [-2.154, 13.407, 21.583], [-2.154, 9.929, 21.583], [-0.416, 8.19, 21.583], [-3.893, 11.668, 21.583], [1.323, 13.407, 21.583], [3.062, 11.668, 21.583], [-0.416, 15.146, 21.583], [-0.416, 13.407, 23.363], [1.323, 11.668, 23.363], [3.062, 9.929, 23.363], [-2.154, 11.668, 23.363], [-0.416, 9.929, 23.363], [1.323, 8.19, 23.363], [-3.893, 9.929, 23.363], [-2.154, 8.19, 23.363], [-0.416, 6.452, 23.363]]}, "run_times": ["search of a film's placings with PET-MAD (84 atoms): 78 s on 16 vCPUs (AMD EPYC).", "r²SCAN+rVV10 relaxation of a slab, 5 runs (36 to 84 atoms): 42 to 518 s each on 16 vCPUs (AMD EPYC, Intel Xeon).", "r²SCAN+rVV10 levels of a slab (84 atoms): 193 s on 16 vCPUs (Intel Xeon)."]}